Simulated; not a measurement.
{"formula": "Ca2ScGaTe5", "space_group": "Cmc2_1", "property": "effective masses", "method": {"name": "r²SCAN+rVV10 without spin–orbit coupling or phonons, as the bare bands' conductivity masses, averaged over each edge's carriers at 300 K", "program": "The DFT code and BoltzTraP2 26.3.1", "known_error": "In our tests against HSE06 with spin–orbit coupling, r²SCAN's mean masses were 8% off for the electrons of 12 semiconductors and 13% off for the holes of nine, which were mostly too light."}, "notes": ["A carrier's mass is the harmonic mean over directions.", "The distance to the next band is the least at one k-point, among the states within 0.1 eV of the edge.", "Spin–orbit coupling on its heavy atoms can change the masses markedly.", "Coordinates of k are in the reciprocal axes of the conventional cell.", "The remaining notes are on the crystal's structure and ground state.", "Without spin–orbit coupling, a narrow gap in r²SCAN+rVV10 of a compound of Sb, Te, Hg or Tl can be too wide as well as too narrow.", "With spin–orbit coupling a gap in r²SCAN+rVV10 is usually too narrow, so it needn't be nearer the real one than the gap without."], "values": {"electron_mass_mₑ": 0.35, "electron_masses_by_direction_mₑ": {"along a": 0.19, "along c": 0.3, "along b": 4.8}, "electron_density_of_states_mass_mₑ": 0.59, "effective_density_of_conduction_states_at_300_K_per_cm3": 1.1e+19, "conduction_bottom_at": "zone-boundary point k = (0, 1, 0)", "distance_to_the_next_conduction_band_eV": 0.13, "hole_mass_mₑ": 0.63, "hole_masses_by_direction_mₑ": {"along a": 0.49, "along c": 0.59, "along b": 0.96}, "hole_density_of_states_mass_mₑ": 0.81, "effective_density_of_valence_states_at_300_K_per_cm3": 1.8e+19, "valence_top_at": "Γ", "distance_to_the_next_valence_band_eV": 0.0}, "structure": {"cell": {"a": 4.19, "b": 19.127, "c": 13.39}, "sites": [["Ca", "4a", 0, 0.119, 0], ["Ca", "4a", 0, 0.1279, 0.3561], ["Sc", "4a", 0, 0.2056, 0.6529], ["Ga", "4a", 0, 0.4397, 0.2441], ["Te", "4a", 0, 0.0466, 0.6273], ["Te", "4a", 0, 0.2903, 0.004], ["Te", "4a", 0, 0.3091, 0.3107], ["Te", "4a", 0, 0.3553, 0.6746], ["Te", "4a", 0, 0.4971, 0.9115]], "relaxed_in": "r²SCAN+rVV10", "starting_structure": "a calculated one from the Alexandria database"}, "ground_state": {"method": "r²SCAN+rVV10", "program": "dft", "energy_above_hull_meV_per_atom": 53, "magnetic_order": "none"}, "run_times": {"this_property": ["r²SCAN+rVV10 single point with band energies, 6 runs (18 atoms, 80 k-points): from 26 s (bands at 28 k-points) to 1.7 min (bands at 320 k-points) on 16 vCPUs, summing to 6.8 min.", "BoltzTraP2, band interpolation and Boltzmann transport (18 atoms, 8 bands, 589 irreducible k-points): 15 s on 4 vCPUs (AMD EPYC).", "Together these used 1.8 vCPU-hours."]}}